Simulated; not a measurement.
{"formula": "Rb3AgI2", "space_group": "I4/mmm", "property": "effective masses", "method": {"name": "r²SCAN+rVV10 without spin–orbit coupling or phonons, as the bare bands' conductivity masses, averaged over each edge's carriers at 300 K", "program": "The DFT code and BoltzTraP2 26.3.1", "known_error": "We have no test on bands as narrow as its holes', whose masses depend strongly on the functional, and whose real carriers often hop as small polarons, while in our tests the electrons' masses of 12 semiconductors were 8% off HSE06's."}, "notes": ["A carrier's mass is the harmonic mean over directions.", "The distance to the next band is the least at one k-point, among the states within 0.1 eV of the edge.", "Values are capped at 50 mₑ. A heavier mass is only rough, and the interpolation's noise can make it far too light.", "Coordinates of k are in the reciprocal axes of the conventional cell.", "The remaining notes are on the crystal's structure and ground state.", "r²SCAN+rVV10 puts Cu's and Ag's filled d levels too high, so such a compound's gap is typically 1 to 2 eV too narrow, and can close."], "structure": {"cell": {"a": 5.137, "c": 21.775}, "sites": [["Rb", "2a", 0, 0, 0], ["Rb", "4e", 0, 0, 0.3349], ["Ag", "2b", 0, 0, 0.5], ["I", "4e", 0, 0, 0.1671]], "relaxed_in": "r²SCAN+rVV10", "starting_structure": "a calculated one from the Alexandria database"}, "values": {"electron_mass_mₑ": 0.55, "electron_masses_by_direction_mₑ": {"in the ab plane": 0.37, "along c": "over 50"}, "electron_density_of_states_mass_mₑ": 2.2, "effective_density_of_conduction_states_at_300_K_per_cm3": 8e+19, "conduction_bottom_at": "zone-boundary point k = (0.5, 0, 0.5)", "distance_to_the_next_conduction_band_eV": 0.93, "hole_mass_mₑ": 3.7, "hole_masses_by_direction_mₑ": {"in the ab plane": 2.5, "along c": "over 50"}, "hole_density_of_states_mass_mₑ": 11, "effective_density_of_valence_states_at_300_K_per_cm3": 9e+20, "valence_top_at": "zone-boundary point k = (0.5, 0.5, 0.5)", "distance_to_the_next_valence_band_eV": 1.95}, "ground_state": {"method": "r²SCAN+rVV10", "program": "dft", "energy_above_hull_meV_per_atom": 102, "magnetic_order": "none"}, "notes_on_the_results": {"notes": ["Electrons, whose edge lies at the zone-boundary point k = (0.5, 0, 0.5): 0.37 mₑ in the ab plane and 960 along c, with a harmonic mean of 0.55. Their density-of-states mass, with all bands and valleys, is 2.17 mₑ. At the edge's own wavevector, the next band lies 1.04 eV higher. Among the states within 0.1 eV of the edge, that vertical distance falls to about 0.93 eV.", "Holes, whose edge lies at the zone-boundary point k = (0.5, 0.5, 0.5): 2.51 mₑ in the ab plane and 75 along c, with a harmonic mean of 3.71. Their density-of-states mass, with all bands and valleys, is 10.9 mₑ. At the edge's own wavevector, the next band lies 2.10 eV lower. Among the states within 0.1 eV of the edge, that vertical distance falls to about 1.95 eV."]}, "run_times": {"this_property": ["r²SCAN+rVV10 single point with band energies (6 atoms, 75 k-points, bands at 30 k-points): 17 s on 4 vCPUs (Intel Xeon).", "r²SCAN+rVV10 single point with band energies, 5 runs (6 atoms, 75 k-points): from 7 s (bands at 160 k-points) to 34 s (bands at 135 k-points) on 16 vCPUs (Intel Xeon), summing to 75 s.", "BoltzTraP2, band interpolation and Boltzmann transport (6 atoms, 2 bands, 544 irreducible k-points): 9 s on 4 vCPUs (AMD EPYC).", "Together these used 22 vCPU-minutes."]}}